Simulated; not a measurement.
{"formula": "SrCaSn(PO4)2", "space_group": "P2_1/m", "property": "band gap under pressure", "method": {"name": "r²SCAN, from cells of slightly less and more volume with the shape and atoms relaxed, at 0 K", "program": "dft", "known_error": "In our tests of r²SCAN on nine mostly stiff crystals without moments, the gap's dE/d ln V was on average 1.0 eV from the measured one and its dE/dP 7 meV per GPa, though a soft crystal's error per GPa can be many times that."}, "notes": ["The slopes leave out spin–orbit coupling, which can change them.", "The remaining notes are on the crystal's structure and ground state.", "The gap in r²SCAN is typically 20 to 30% too narrow, by our tests."], "values": {"gap_slope_with_pressure_meV_per_GPa": null, "gap_slope_with_log_volume_eV": null, "least_direct_gap_slope_with_log_volume_eV": null, "hydrostatic_bulk_modulus_GPa": null}, "structure": {"cell": {"a": 6.633, "b": 5.349, "c": 11.044, "beta": 106.62}, "sites": [["Sr", "2e", 0.2204, 0.25, 0.4533], ["Ca", "2e", 0.5891, 0.25, 0.8012], ["Sn", "2e", 0.857, 0.25, 0.1258], ["P", "2e", 0.0153, 0.25, 0.7379], ["P", "2e", 0.5936, 0.25, 0.3076], ["O", "2e", 0.2466, 0.25, 0.8149], ["O", "2e", 0.4737, 0.25, 0.1661], ["O", "2e", 0.8314, 0.25, 0.3124], ["O", "2e", 0.9683, 0.25, 0.5951], ["O", "4f", 0.0966, 0.5206, 0.2195], ["O", "4f", 0.4593, 0.5163, 0.6271]], "relaxed_in": "r²SCAN", "starting_structure": "a calculated one from the Materials Project"}, "ground_state": {"method": "r²SCAN", "program": "dft", "energy_above_hull_meV_per_atom": 34, "band_gap_eV": 4.84, "band_gap_with_spin_orbit_eV": 4.83, "magnetic_order": "none"}, "notes_on_the_results": {"notes": ["Under pressure the structure rearranges, with atoms moving by up to 0.13 Å, so the numbers that follow may be far off, and don't count as results. With 2% less and more volume (steps of 0.02 in ln V), and the shape and atoms relaxed, the pressure changes by +0.59 and −0.63 GPa, which is a bulk modulus of 30.5 GPa. Each 1% of volume changes a by 0.10%, b by 0.18% and c by 1.04%, and the angles too. Since layers, chains and molecules are too easily squeezed without dispersion forces, that modulus can't be trusted, and nor can a slope per GPa, so neither counts as a result. The r²SCAN gap changes by −44 meV when squeezed and by +21 meV when stretched. Those make no single slope. The squeezed side alone gives a dE/d ln V of 2.20 eV and the stretched side 1.05, and neither counts as a result. The least direct gap changes by −37 meV when squeezed and by +15 meV when stretched. Those make no single slope. The squeezed side alone gives a dE/d ln V of 1.85 eV and the stretched side 0.77, and neither counts as a result.", "The remaining notes are on the crystal's structure and ground state.", "The crystal's relaxation began in space group P-1 with 26 atoms in the primitive cell, and ended within 0.03 Å of the higher symmetry of space group P2_1/m."]}, "run_times": {"this_property": ["r²SCAN relaxation in a fixed cell, 11 runs (26 atoms, 108 k-points): from 19 s (1 step) to 77 s (6 steps) on 16 vCPUs, summing to 8.2 min.", "r²SCAN single point with band energies, 3 runs (26 atoms, bands at 38 k-points): from 14 s (32 k-points) to 19 s (30 k-points) on 16 vCPUs, summing to 49 s.", "Together these used 2.4 vCPU-hours."]}}